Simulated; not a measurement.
{"formula": "GaAlSb2", "space_group": "I-42d", "property": "electronic permittivity and Born charges", "method": {"name": "HSE06 perturbation theory, with the ions held, on the structure from r²SCAN+rVV10", "program": "dft", "known_error": "In our tests of HSE06 on 19 crystals without moments, the electronic permittivity was typically 2% from the measured one, and at worst 35% too low."}, "notes": ["Those differ slightly, which adds to the error of any difference between the runs, and can by itself fail a check.", "The structure's stability wasn't tested in HSE06.", "The values leave out spin–orbit coupling.", "The remaining notes are on the crystal's structure and ground state.", "Without spin–orbit coupling, a narrow gap in r²SCAN+rVV10 of a compound of Sb, Te, Hg or Tl can be too wide as well as too narrow.", "With spin–orbit coupling a gap in r²SCAN+rVV10 is usually too narrow, so it needn't be nearer the real one than the gap without."], "caution": "Some of these results are doubtful; see the notes after them.", "values": {"electronic_permittivity": null, "refractive_index": null, "principal_refractive_indices": null, "birefringence": null, "reflectance_below_the_gap": null, "electronic_polarisability_Å3_per_formula_unit": null, "electronic_permittivity_tensor": null, "born_charges_e": null}, "structure": {"cell": {"a": 6.141, "c": 12.228}, "sites": [["Ga", "4a", 0, 0, 0], ["Al", "4b", 0, 0, 0.5], ["Sb", "8d", 0.2476, 0.25, 0.125]], "relaxed_in": "r²SCAN+rVV10", "starting_structure": "a calculated one from the Alexandria database"}, "ground_state": {"method": "r²SCAN+rVV10", "program": "dft", "energy_above_hull_meV_per_atom": 3, "magnetic_order": "none"}, "notes_on_the_results": {"notes": ["The numbers that follow are only as calculated, and are too unsure to count as results. The response to a field didn't converge with the k-points of our usual mesh, nor with those of a finer one.", "Electronic permittivity ε∞, with the ions held: 11.28 in the plane of a and b and 11.22 along c, with a mean of 11.26. Well below the gap and above the vibrations, the mean gives a refractive index of 3.356, and the birefringence is 0.009, with the lower index for a field along c.", "Born charges in e, as means over directions: Ga +1.91, Al +1.73, Sb −1.82.", "Where the gap without exact exchange is narrow or closed, as it is here, HSE06's electronic permittivity can be far off."]}, "run_times": {"this_property": ["HSE06 single point (8 atoms, 32 k-points): 13 s on 16 vCPUs (AMD EPYC).", "HSE06 DFPT permittivity and Born charges with their ground state (8 atoms, 32 k-points): 8.8 min on 16 vCPUs (AMD EPYC).", "HSE06 DFPT permittivity and Born charges with their ground state (8 atoms, 147 k-points): 55 min on 32 vCPUs (AMD EPYC).", "r²SCAN DFPT permittivity and Born charges with their ground state (8 atoms, 32 k-points): 72 s on 4 vCPUs (AMD EPYC).", "r²SCAN DFPT permittivity and Born charges with their ground state, 2 runs (8 atoms): 19 s (147 k-points) and 66 s (5×5×5 k-mesh, 9×9×9 k-mesh for the density and further k-points of its own for the field's response) on 16 vCPUs (AMD EPYC).", "Together these used 32 vCPU-hours."]}}